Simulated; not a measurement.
{"formula": "AgAuP4", "space_group": "Cmmm", "property": "orbital make-up of the electronic states", "method": {"name": "r²SCAN, with Löwdin's projections of the states", "program": "our DFT code", "known_error": "In our tests on 61 crystals, our DFT code and VASP agreed within 0.05 eV on a centre and 1 point on a share nine times in ten, but another choice of orbitals often changes a share by 10 to 60% of itself, and typically moves a centre by 0.1 eV, or by 0.3 for an early metal's d and 0.7 for a metal's p."}, "notes": ["Our DFT code projects the states on free atoms' orbitals, made orthogonal by Löwdin's method, and our own script averages over energy, so counts and shares are approximate.", "A shell's centre is the mean energy of the middle 80% of its filled states, over all its element's atoms, and its marks are the means around their 10% and 90% points. Its count includes its share of the bonds, so a formally empty shell has one too.", "Energies are from the Fermi level, and states are counted down to −12 eV, or −17 for P 3p. A shell may have gaps between its marks, so its centre is a mean and needn't be a level. Weight in a distant band can pull a mark far out, and the centre too.", "Densities of states are of both spins, and are converged to about 5%, except beside narrow peaks and in dips. Those at the Fermi level are averaged over about 0.1 eV, so beside a steep edge they take in its tail.", "The rest of the states lies in shells that aren't named, such as most elements' outer s, or in no orbital, as between the atoms. Most metals' empty p shells aren't projected on, so their neighbours' counts and shares take in part of that weight.", "These states are calculated without spin–orbit coupling, which would split Au 5d."], "values": {"filled_shells": {"Ag 4d": {"electrons_per_atom": 9.8, "centre_eV": -4.69, "lower_mark_eV": -5.8, "upper_mark_eV": -3.5}, "Au 5d": {"electrons_per_atom": 9.4, "centre_eV": -5.4, "lower_mark_eV": -7.2, "upper_mark_eV": -3.6}, "P 3p": {"electrons_per_atom": 3.5, "centre_eV": -4.64, "lower_mark_eV": -9.7, "upper_mark_eV": -1.4}}, "states_at_the_fermi_level_per_eV_per_atom": 0.24, "mean_states_per_eV_per_atom_in_ranges_from_the_fermi_level": {"−1.5 to 0 eV": 0.28, "−0.3 to 0 eV": 0.24, "0 to 0.3 eV": 0.23, "0 to 1.5 eV": 0.27}, "shares_at_the_fermi_level_percent": {"P 3p": 63, "Ag 4d": 6, "Au 5d": 5, "the rest": 26}, "states_at_the_fermi_level_per_eV_per_atom_of_its_element": {"Ag 4d": 0.083, "Au 5d": 0.077, "P 3p": 0.23}}, "structure": {"cell": {"a": 3.247, "b": 9.308, "c": 7.795}, "sites": [["Ag", "2a", 0, 0, 0], ["Au", "2d", 0, 0, 0.5], ["P", "8n", 0, 0.172, 0.2623]], "relaxed_in": "r²SCAN", "starting_structure": "a calculated one from the Alexandria database"}, "ground_state": {"method": "r²SCAN", "program": "our DFT code", "energy_above_hull_meV_per_atom": 64, "magnetic_order": "none"}, "notes_on_the_results": {"notes": ["Within 1.5 eV of the Fermi level the density of states, per eV and atom and averaged over about 0.1 eV, is highest (0.36) at +1.25 eV. Within 1.5 eV of the Fermi level it is lowest (0.22) at +0.35 eV."]}, "run_times": {"this_property": ["Our DFT code, r²SCAN single point with density of states (6 atoms, 720 k-points, 3,969-point k-mesh for the density of states): 15 s on 16 vCPUs (AMD EPYC)."]}}